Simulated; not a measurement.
{"formula": "InGeWO6", "space_group": "P4_2nm", "property": "Bader charges", "method": {"name": "r²SCAN+U (U = 3 eV on W), with Bader's analysis of the density", "program": "our DFT code", "known_error": "In our tests on over 100 crystals, our DFT code's and VASP's mean charges of an element differed by 0.01 e in the median, and by about 0.3 e at most, in perchlorates, where our DFT code's match a calculation with all the electrons."}, "notes": ["A Bader charge is not an oxidation state: in a salt it's usually smaller, and in an alloy it also counts how the atoms share the space.", "Our own script averages the atoms' charges, and gives any maximum of the density on a bond between two like atoms of a non-metal or metalloid to those atoms.", "The values leave out spin–orbit coupling.", "The remaining notes are on the crystal's structure and ground state.", "The gap in r²SCAN+U may be too narrow, but a U on Mo or W can also open a gap in a crystal that is really a metal.", "The magnetic orders were compared without spin–orbit coupling, which is strong on W, and can change which is lowest.", "r²SCAN+U can choose the wrong magnetic order, or give one to a crystal that really has none.", "A U can give moments to a compound with one d electron that really has none, as it does the metal SrVO₃, and VO₂, whose ions really pair."], "structure": {"cell": {"a": 4.609, "c": 9.372}, "sites": [["In", "2a", 0, 0, 0], ["Ge", "2a", 0, 0, 0.3343], ["W", "2a", 0, 0, 0.6657], ["O", "4c", 0.1799, 0.1799, 0.4962], ["O", "4c", 0.2047, 0.2047, 0.1841], ["O", "4c", 0.2117, 0.2117, 0.825]], "relaxed_in": "r²SCAN+U (U = 3 eV on W)", "starting_structure": "a calculated one from the Alexandria database"}, "values": {"mean_charges_e": {"In": 2.04, "Ge": 2.55, "W": 2.92, "O": -1.25}, "mean_basin_volumes_Å3": {"In": 11.1, "Ge": 6.3, "W": 9.8, "O": 12.1}}, "ground_state": {"method": "r²SCAN+U", "program": "our DFT code", "energy_above_hull_meV_per_atom": 35, "magnetic_order": "antiferromagnetic"}, "run_times": {"this_property": ["Our DFT code, r²SCAN+U single point with Bader charges (18 atoms, 192 k-points, spin-polarised): 44 s on 16 vCPUs (AMD EPYC)."]}}